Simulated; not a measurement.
{"formula": "BaFe12O19", "space_group": "P6_3/mmc", "property": "a calculation that gave no result", "of": "relaxed structure and ground state", "method": {"name": "rVV10", "program": "VASP 6.6.1", "in_general": "The crystal is relaxed with density functional theory in VASP, a plane-wave PAW code, using rVV10, a nonlocal van der Waals functional, with spin. DFT starts from a learned potential's guess (PET-MAD or PET-OMat) where that lies near the starting structure, and from the starting structure too where the guess goes far. A few collinear magnetic orders are tried wherever a moment survives, and the relaxation keeps the starting symmetry unless such an order lowers it. All this is at 0 K, for perfectly ordered crystals, without zero-point energy, spin–orbit coupling or a Hubbard U. VASP gives the energies, forces and stresses, and our own optimiser moves the atoms and the cell, with the stress corrected for the finite cutoff."}, "notes": ["Its times may leave out other runs that it had begun."], "structure": {"relaxed_in": null, "starting_structure": "a measured one from the Crystallography Open Database", "before_relaxation": {"space_group": "P6_3/mmc", "cell": {"a": 5.865, "c": 23.099}, "sites": [["Ba", "2c", "1/3", "2/3", 0.25], ["Fe", "2a", 0, 0, 0], ["Fe", "2b", 0, 0, 0.25], ["Fe", "4f", "1/3", "2/3", 0.528], ["Fe", "4f", "1/3", "2/3", 0.6897], ["Fe", "12k", 0.1666, 0.3332, 0.1083], ["O", "4e", 0, 0, 0.1519], ["O", "4f", "1/3", "2/3", 0.0555], ["O", "6h", 0.812, 0.624, 0.25], ["O", "12k", 0.159, 0.318, 0.5523], ["O", "12k", 0.5, 0, 0.1493]]}}, "notes_on_the_results": {"notes": ["It was stopped before it finished."]}, "run_times": {"this_calculation": ["The learned potential PET-OMat, first guess at the structure, which DFT may not use (64 atoms): 13 s on 4 vCPUs (Intel Xeon).", "VASP, rVV10 single point (64 atoms, 9 k-points, spin-polarised, light settings): 6.9 h on 32 vCPUs (Intel Xeon).", "The learned potential PET-OMat, finite-difference Hessian to precondition DFT's relaxation (64 atoms): 16 s on 4 vCPUs (AMD EPYC).", "VASP, rVV10 relaxation, unfinished (64 atoms, 50 k-points, spin-polarised): 10 h on 32 vCPUs (Intel Xeon).", "Together these used 540 vCPU-hours."]}}